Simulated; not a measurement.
{"formula": "Cs2TlRhF6", "space_group": "Fm-3m", "property": "Bader charges", "method": {"name": "r²SCAN, with Bader's analysis of the density", "program": "our DFT code", "known_error": "In our tests on over 100 crystals, our DFT code's and VASP's mean charges of an element differed by 0.01 e in the median, and by about 0.3 e at most, in perchlorates, where our DFT code's match a calculation with all the electrons."}, "notes": ["A Bader charge is not an oxidation state: in a salt it's usually smaller, and in an alloy it also counts how the atoms share the space.", "Our own script averages the atoms' charges, and gives any maximum of the density on a bond between two like atoms of a non-metal or metalloid to those atoms.", "The values leave out spin–orbit coupling.", "The remaining notes are on the crystal's structure and ground state.", "In our tests on compounds of Rh, Ir, Pd, Pt or Au with oxygen or a halogen, the gap in r²SCAN was typically 30 to 50% narrower than HSE06's, which may itself be too wide.", "With spin–orbit coupling a gap in r²SCAN is usually too narrow, so it needn't be nearer the real one than the gap without."], "structure": {"cell": {"a": 9.228}, "sites": [["Cs", "8c", 0.25, 0.25, 0.25], ["Tl", "4a", 0, 0, 0], ["Rh", "4b", 0.5, 0.5, 0.5], ["F", "24e", 0.2841, 0, 0]], "relaxed_in": "r²SCAN", "starting_structure": "a calculated one from the Materials Project"}, "values": {"mean_charges_e": {"Cs": 0.92, "Tl": 0.92, "Rh": 1.63, "F": -0.73}, "mean_basin_volumes_Å3": {"Cs": 34.7, "Tl": 25.7, "Rh": 11.9, "F": 14.9}}, "ground_state": {"method": "r²SCAN", "program": "our DFT code", "energy_above_hull_meV_per_atom": 0, "magnetic_order": "none"}, "run_times": {"this_property": ["Our DFT code, r²SCAN single point with Bader charges (10 atoms, 6×6×6 k-mesh): 12 s on 4 vCPUs (Intel Xeon)."]}}